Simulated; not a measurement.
{"material": "amorphous SiO₂/largely crystalline HfO₂ with an oxide layer of 50% Nb and 50% Tm, at 10.9×10¹⁴ cations/cm²", "family": "thinner and thicker dipole layers between amorphous silica and largely crystalline hafnia", "design": {"dopant": "Nb", "codopant": "Tm", "share": 50, "cations": 12}, "added_cations_1e14_per_cm2": {"Nb": 5.44, "Tm": 5.44}, "method": "Learned potentials made this structure. NEP89 quenched the two films, and PET-MAD relaxed them, and then, with every mass set to 25 u, melted the middle of the stack at 5000 K, held it at 3200 K for 4.5 ps, cooled it to 1400 K in 9 ps and then to 100 K, and relaxed it. r²SCAN in our DFT code at 500 eV (PAW, Γ point, dipole correction) then relaxed it for up to 12 steps, towards 0.12 eV/Å. Atoms tagged 0 stayed where the potentials put them, and those tagged 2 moved as one body. The undoped stacks' and crystalline oxides' values were calculated beforehand in our DFT code, with the same PAW files. A threshold shift is the vacuum step of a blank, which is the same stack with a layer of HfO₂, less this stack's. The learned potential is poor for open 4f shells, so it melted Lu in place of Tm, and only the DFT relaxation tells the two apart. There Tm is trivalent, with its 4f electrons held in the core, so their levels are left out of the gap. The blank's layer has as many cations as this one. What HSE06 adds to the blank is taken from a blank with eight. No cell was tested for whether bonds still join the silica to the hafnia.", "check_against_measurements": "At this dose the method failed its check. With La, Al and Y, mean shifts from the blank were 0.37 V off, where predicting no shift gives 0.29, though the three came out in the measured order. From the stack with no layer, which wasn't the check's zero, they were 0.20 V off. The measured values were interpolated or scaled from other doses, and the other elements and quantities are unchecked at this one. No measured shift was compared for Nb. No measured shift was compared for Tm.", "limits": "There is no silicon channel, gate metal or fixed charge, and the layer was put at the interface by hand. The potentials have no explicit long-range electrostatics. PET-MAD's energies favour large dipoles more than r²SCAN's do, so it probably exaggerates differences between layers. The slab's free faces can set its gap. The melt's height is fixed by an assumed volume for each oxide, which the added thickness mostly repeats.", "note": "This is one small glass. Its step scatters from glass to glass by 0.6 to 1.2 V, depending on the layer, so only the mean of many is a prediction. A state's shares are as our DFT code divides it among the atoms, and another division would give other shares.", "caution": "Some of these results are doubtful; see the notes after them.", "zero_of_the_shifts": "The blank only adds HfO₂ to HfO₂, which should shift nothing, yet its vacuum step lies 0.41 ± 0.05 V from that of the stack with no layer, for an unknown cause. So the zero of these shifts is unsure by about that much, and those from the blank were mostly more negative than the measured ones. This layer's mean shift is negative from the blank and positive from the stack with no layer, so the calculation doesn't show which way it moves a threshold.", "threshold_shift_of_all_cells_V": {"mean": -0.107, "standard_error": 0.078, "cells": 128, "mean_from_the_stack_with_no_layer": 0.303}, "r2SCAN": {"vacuum_step_hafnia_less_silica_eV": -3.155, "slab_gap_eV": 2.321, "highest_filled_state_shares": {"O": 0.95, "Si": 0.04, "Hf": 0.0, "Nb": 0.0, "Tm": 0.01}, "lowest_empty_state_shares": {"O": 0.32, "Si": 0.0, "Hf": 0.06, "Nb": 0.62, "Tm": 0.0}, "threshold_shift_V": 3.062, "largest_force_left_eV_per_angstrom": 0.112, "dopants": {"Nb": {"effective_coordination_number": 4.81, "oxygen_bond_angstrom": 1.949, "share_of_its_oxygens_on_Si": 0.19, "share_of_its_oxygens_on_Hf": 0.52}, "Tm": {"effective_coordination_number": 5.05, "oxygen_bond_angstrom": 2.2, "share_of_its_oxygens_on_Si": 0.46, "share_of_its_oxygens_on_Hf": 0.46}}, "Si_O_Si_bridges": 41, "oxygens_on_one_Si": 14, "O_O_bonds": 0}, "HSE06_on_that_structure": {"vacuum_step_hafnia_less_silica_eV": -3.369, "slab_gap_eV": 3.403}, "structure_from_the_learned_potentials": {"cell_angstrom": [10.5, 10.5, 31.0], "elements": "O O O O Si O O Si O O O Si O O Si O O Si O O O O O O O O O O Si O Si O Si O O Si O Si O O O O Si O Si O O Si O O Si Si Si O O Si O O O O O Si Si O Si Si O Si Si Si O O O O O O O O O O O Hf Hf O Hf Hf O O O O O O O O O O O O O Hf O Hf O Hf O O O Hf O O O O Hf O O O O O Hf O Hf O Hf Hf Hf Hf Hf Hf Hf Hf O O O Hf Hf O O Hf O O O Hf O Hf Nb Tm Tm Nb O O Nb O O O Tm O Tm O O Tm O O O O O Nb Nb O O O O Tm O O Nb O O O O O", "tags": "101111010100111100110011010010011000100010010101010101110000000101001001112111112221212111222121222222121211122211112212112111112122122222221112111111111111111111111111111111111111", "positions_angstrom": [[1.11, 2.041, 9.83], [8.316, 8.392, 5.54], [7.717, 7.846, 18.192], [2.687, 3.23, 11.656], [3.84, 2.151, 11.699], [0.055, 2.521, 12.022], [6.318, 6.711, 5.362], [4.779, 4.147, 13.493], [1.421, 1.264, 5.616], [6.35, 0.067, 10.669], [6.534, 1.057, 6.041], [5.37, 5.598, 6.054], [4.045, 9.455, 10.242], [4.097, 5.446, 9.903], [8.844, 7.555, 11.01], [5.087, 3.005, 12.344], [9.181, 1.003, 5.682], [1.27, 0.757, 8.913], [9.231, 0.489, 13.394], [10.392, 2.31, 14.624], [0.269, 9.429, 5.816], [5.67, 9.144, 5.848], [10.212, 7.999, 11.778], [3.07, 7.597, 8.713], [2.613, 5.385, 7.657], [7.696, 7.636, 12.159], [7.86, 4.992, 8.218], [8.038, 2.604, 7.399], [2.601, 10.465, 13.726], [3.978, 0.631, 5.817], [2.709, 4.539, 6.272], [9.026, 6.218, 10.146], [2.708, 8.671, 9.842], [3.137, 3.019, 6.57], [5.168, 0.045, 8.114], [8.206, 8.943, 8.441], [1.49, 9.773, 9.623], [0.126, 0.5, 6.199], [1.202, 4.577, 5.68], [2.591, 0.856, 7.986], [8.209, 2.907, 13.007], [9.595, 8.329, 7.862], [6.825, 8.054, 6.123], [3.462, 0.921, 12.756], [2.78, 1.459, 6.485], [4.25, 1.536, 10.254], [8.992, 4.563, 5.878], [0.386, 3.28, 10.625], [10.44, 6.802, 5.888], [3.439, 3.89, 14.308], [10.389, 5.257, 6.361], [1.202, 8.11, 12.36], [3.793, 6.082, 8.497], [1.526, 9.611, 12.846], [9.44, 3.564, 9.867], [9.615, 2.124, 13.226], [3.939, 5.173, 5.385], [8.042, 10.459, 7.875], [7.034, 8.044, 7.752], [0.086, 0.824, 7.812], [4.993, 6.322, 7.454], [9.786, 8.22, 6.247], [7.77, 4.099, 6.868], [8.383, 8.813, 10.043], [9.235, 4.966, 9.087], [5.023, 0.174, 9.767], [6.305, 4.276, 6.21], [5.329, 0.082, 6.491], [7.104, 2.708, 14.185], [7.97, 1.132, 6.763], [10.423, 5.112, 7.995], [2.26, 7.719, 11.16], [4.426, 3.957, 22.003], [9.904, 0.014, 21.915], [5.597, 7.101, 25.584], [2.801, 0.48, 18.128], [6.476, 1.209, 13.963], [8.316, 5.234, 20.557], [2.337, 3.094, 17.429], [4.168, 7.161, 22.017], [8.36, 1.85, 23.822], [1.64, 8.846, 25.21], [4.226, 0.098, 24.111], [6.733, 3.063, 21.015], [9.474, 3.6, 24.111], [8.633, 2.961, 20.07], [5.638, 5.344, 23.628], [4.699, 8.824, 19.785], [6.812, 0.484, 16.785], [9.741, 3.493, 21.957], [8.039, 7.096, 25.636], [2.787, 0.097, 25.635], [3.111, 5.348, 23.823], [4.718, 5.683, 12.909], [0.346, 7.099, 25.582], [8.661, 3.6, 18.249], [5.597, 3.597, 25.586], [0.39, 8.846, 23.625], [2.788, 3.597, 25.638], [1.639, 5.347, 25.21], [8.039, 0.097, 25.634], [6.892, 8.846, 25.212], [7.296, 9.152, 20.476], [1.64, 1.845, 25.21], [5.005, 0.948, 19.343], [0.388, 5.348, 23.624], [1.831, 10.081, 21.38], [3.244, 10.205, 19.904], [6.864, 7.031, 21.681], [3.11, 1.849, 23.822], [8.362, 8.847, 23.821], [8.359, 5.348, 23.82], [0.468, 8.645, 21.497], [5.995, 2.964, 17.578], [2.048, 8.622, 18.992], [9.575, 7.11, 22.006], [8.038, 3.599, 25.638], [5.638, 1.839, 23.628], [6.41, 5.04, 21.616], [0.387, 1.838, 23.626], [4.819, 2.158, 21.014], [4.205, 1.456, 15.853], [6.89, 1.846, 25.212], [5.642, 8.691, 21.526], [1.881, 3.529, 19.344], [0.051, 5.331, 21.428], [0.816, 1.441, 21.609], [8.224, 7.362, 20.124], [4.225, 3.599, 24.114], [4.161, 2.091, 17.734], [2.788, 7.097, 25.636], [5.638, 8.845, 23.628], [2.65, 1.776, 20.749], [9.476, 0.098, 24.109], [6.891, 5.347, 25.212], [3.11, 8.847, 23.821], [0.347, 3.599, 25.58], [4.226, 7.099, 24.111], [5.598, 0.098, 25.584], [0.347, 0.098, 25.582], [7.89, 1.327, 19.153], [5.422, 10.411, 15.319], [1.033, 4.946, 15.471], [9.476, 7.098, 24.109], [0.815, 6.692, 15.393], [6.397, 9.782, 18.508], [7.275, 10.147, 12.461], [1.182, 6.972, 18.626], [4.905, 9.286, 16.942], [3.942, 3.322, 19.471], [10.199, 0.166, 15.281], [7.95, 2.707, 15.556], [0.958, 4.772, 10.71], [0.735, 9.095, 15.703], [2.733, 9.302, 16.742], [5.16, 5.612, 20.243], [2.804, 5.316, 11.482], [10.228, 6.934, 17.281], [9.745, 0.914, 16.799], [1.914, 2.956, 15.296], [0.214, 2.327, 19.906], [1.7, 0.773, 14.835], [8.592, 9.297, 15.586], [2.741, 5.737, 19.19], [6.95, 6.933, 15.576], [8.443, 7.635, 16.321], [7.652, 2.222, 17.353], [0.379, 5.192, 19.411], [9.516, 6.796, 14.902], [4.594, 0.12, 21.825], [1.92, 4.349, 21.336], [6.28, 7.028, 13.58], [1.512, 7.038, 13.552], [3.541, 9.533, 14.66], [3.406, 5.668, 20.984], [6.173, 4.036, 14.336], [10.133, 7.985, 19.727], [6.041, 9.1, 13.797], [2.143, 7.124, 16.888], [1.611, 6.913, 21.248]]}, "structure_after_r2SCAN": {"cell_angstrom": [10.5, 10.5, 31.0], "elements": "O O O O Si O O Si O O O Si O O Si O O Si O O O O O O O O O O Si O Si O Si O O Si O Si O O O O Si O Si O O Si O O Si Si Si O O Si O O O O O Si Si O Si Si O Si Si Si O O O O O O O O O O O Hf Hf O Hf Hf O O O O O O O O O O O O O Hf O Hf O Hf O O O Hf O O O O Hf O O O O O Hf O Hf O Hf Hf Hf Hf Hf Hf Hf Hf O O O Hf Hf O O Hf O O O Hf O Hf Nb Tm Tm Nb O O Nb O O O Tm O Tm O O Tm O O O O O Nb Nb O O O O Tm O O Nb O O O O O", "tags": "101111010100111100110011010010011000100010010101010101110000000101001001112111112221212111222121222222121211122211112212112111112122122222221112111111111111111111111111111111111111", "positions_angstrom": [[1.169, 2.09, 9.77], [8.316, 8.392, 5.54], [7.759, 7.617, 18.024], [2.745, 3.242, 11.879], [3.799, 2.067, 11.75], [0.091, 2.346, 11.926], [6.318, 6.711, 5.362], [4.853, 3.956, 13.503], [1.421, 1.264, 5.616], [6.311, 0.053, 10.618], [6.534, 1.057, 6.041], [5.37, 5.598, 6.054], [4.035, 9.405, 10.241], [4.083, 5.478, 9.923], [8.843, 7.522, 10.971], [5.131, 2.78, 12.382], [9.181, 1.003, 5.682], [1.27, 0.757, 8.913], [9.24, 0.217, 13.221], [10.476, 1.928, 14.453], [0.269, 9.429, 5.816], [5.67, 9.144, 5.848], [10.178, 7.954, 11.775], [3.064, 7.603, 8.66], [2.613, 5.385, 7.657], [7.674, 7.534, 12.082], [7.86, 4.992, 8.218], [8.038, 2.604, 7.399], [2.585, 10.27, 13.719], [3.978, 0.631, 5.817], [2.709, 4.539, 6.272], [9.059, 6.206, 10.124], [2.689, 8.659, 9.791], [3.137, 3.019, 6.57], [5.168, 0.045, 8.114], [8.206, 8.943, 8.441], [1.48, 9.777, 9.628], [0.126, 0.5, 6.199], [1.202, 4.577, 5.68], [2.591, 0.856, 7.986], [8.249, 2.629, 12.848], [9.595, 8.329, 7.862], [6.825, 8.054, 6.123], [3.318, 0.868, 12.81], [2.78, 1.459, 6.485], [4.139, 1.467, 10.288], [8.992, 4.563, 5.878], [0.353, 3.239, 10.59], [10.44, 6.802, 5.888], [3.688, 3.694, 14.542], [10.389, 5.257, 6.361], [1.18, 8.016, 12.294], [3.793, 6.082, 8.497], [1.448, 9.504, 12.85], [9.412, 3.557, 9.868], [9.646, 1.833, 13.07], [3.939, 5.173, 5.385], [8.042, 10.459, 7.875], [7.034, 8.044, 7.752], [0.086, 0.824, 7.812], [4.993, 6.322, 7.454], [9.786, 8.22, 6.247], [7.77, 4.099, 6.868], [8.377, 8.815, 10.057], [9.235, 4.966, 9.087], [4.973, 0.151, 9.746], [6.305, 4.276, 6.21], [5.329, 0.082, 6.491], [7.15, 2.478, 14.03], [7.97, 1.132, 6.763], [10.423, 5.112, 7.995], [2.227, 7.691, 11.086], [4.448, 3.686, 21.818], [9.916, -0.245, 21.734], [5.614, 6.83, 25.394], [2.797, 0.268, 17.997], [6.488, 0.987, 13.87], [8.339, 4.972, 20.372], [2.352, 2.848, 17.25], [4.194, 6.869, 21.83], [8.377, 1.579, 23.631], [1.657, 8.576, 25.02], [4.243, -0.173, 23.92], [6.747, 2.794, 20.841], [9.491, 3.329, 23.92], [8.64, 2.658, 19.875], [5.655, 5.074, 23.438], [4.714, 8.569, 19.623], [6.855, 0.198, 16.616], [9.774, 3.212, 21.776], [8.056, 6.825, 25.446], [2.805, -0.173, 25.444], [3.128, 5.077, 23.632], [4.703, 5.469, 12.89], [0.364, 6.829, 25.392], [8.676, 3.315, 18.077], [5.614, 3.326, 25.395], [0.407, 8.575, 23.435], [2.805, 3.326, 25.448], [1.656, 5.076, 25.02], [8.056, -0.174, 25.444], [6.909, 8.576, 25.021], [7.312, 8.882, 20.314], [1.657, 1.575, 25.02], [5.028, 0.695, 19.164], [0.405, 5.077, 23.434], [1.841, 9.821, 21.213], [3.251, 9.95, 19.736], [6.878, 6.759, 21.509], [3.128, 1.578, 23.631], [8.379, 8.576, 23.631], [8.376, 5.078, 23.63], [0.497, 8.377, 21.287], [6.03, 2.682, 17.361], [2.04, 8.383, 18.85], [9.596, 6.854, 21.82], [8.056, 3.328, 25.447], [5.655, 1.569, 23.438], [6.439, 4.776, 21.428], [0.404, 1.568, 23.436], [4.85, 1.887, 20.827], [4.188, 1.144, 15.711], [6.908, 1.575, 25.022], [5.659, 8.416, 21.344], [1.886, 3.236, 19.155], [0.069, 5.064, 21.227], [0.824, 1.185, 21.424], [8.234, 7.1, 19.936], [4.242, 3.328, 23.924], [4.187, 1.85, 17.552], [2.805, 6.826, 25.445], [5.656, 8.575, 23.437], [2.661, 1.504, 20.589], [9.493, -0.172, 23.919], [6.908, 5.077, 25.022], [3.128, 8.577, 23.63], [0.365, 3.329, 25.39], [4.243, 6.829, 23.921], [5.615, -0.172, 25.393], [0.364, -0.173, 25.392], [7.897, 1.038, 18.988], [5.451, 10.138, 15.176], [1.084, 4.694, 15.243], [9.493, 6.828, 23.918], [0.837, 6.449, 15.225], [6.406, 9.517, 18.344], [7.285, 9.926, 12.315], [1.2, 6.717, 18.438], [4.877, 9.064, 16.815], [3.943, 3.065, 19.313], [10.171, -0.131, 15.141], [8.038, 2.433, 15.385], [0.961, 4.702, 10.765], [0.654, 8.732, 15.564], [2.697, 9.141, 16.551], [5.198, 5.329, 20.045], [2.795, 5.327, 11.523], [10.242, 6.618, 17.136], [9.7, 0.593, 16.665], [1.996, 2.691, 15.119], [0.222, 2.049, 19.717], [1.756, 0.398, 15.007], [8.562, 9.038, 15.34], [2.772, 5.473, 19.0], [6.966, 6.687, 15.512], [8.49, 7.391, 16.149], [7.689, 1.926, 17.158], [0.407, 4.917, 19.225], [9.524, 6.498, 14.744], [4.608, -0.148, 21.655], [1.94, 4.075, 21.144], [6.306, 6.791, 13.495], [1.538, 6.851, 13.389], [3.575, 9.252, 14.477], [3.43, 5.381, 20.773], [6.342, 3.891, 14.199], [10.143, 7.713, 19.542], [6.047, 8.858, 13.683], [2.153, 6.889, 16.732], [1.629, 6.64, 21.063]]}, "notes_on_the_results": {"known_limit": "Where our DFT code holds a lanthanide's 4f shell in the core, it uses pslibrary's PAW files with an added f projector. That projector was set by agreement with VASP, so a repeat in VASP isn't wholly independent. "}, "run_times": ["melt and quench of 2 cells with the learned potential PET-MAD, 64 runs (180 atoms): 2,581 to 5,042 s each on 4 vCPUs (AMD EPYC, Intel Xeon).", "r²SCAN relaxation in our DFT code, 128 runs (180 atoms): 157 to 736 s each on 16 vCPUs (AMD EPYC, Intel Xeon).", "HSE06 single point in our DFT code, 4 runs (180 atoms): 952 to 1,019 s each on 16 vCPUs (AMD EPYC)."]}